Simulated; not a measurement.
{"formula": "MgCd4Te5", "space_group": "I-4m2", "property": "point defect", "of": {"defect": "Cd on Te's site", "site": ["Te", "2c", 0, 0.5, 0.25]}, "method": {"name": "r²SCAN+rVV10 supercell at one k-point, searched from several starting structures in PBEsol, corrected for its size, and set against HSE06's band edges", "program": "VASP 6.6.1, with our DFT code for the band edges and the permittivity, and pydefect 0.10.1 for the correction", "known_error": "This sort of defect wasn't checked systematically, but donors' levels deeper than 0.1 eV were 0.4 eV from measured ones on average, and anion vacancies' 0.6 eV; formation energies were 0.5 eV off for Schottky and Frenkel pairs, nearly all in halides, and a like calculation of neutral oxygen vacancies was 0.8 eV off."}, "notes": ["Charges from +2 to −4 were calculated, in a supercell of 50 atoms whose images lie 10.3 Å apart. There, at one mean-value k-point, away from Γ, VASP relaxed 23 defect structures with PBEsol, and then, with r²SCAN+rVV10, the best at each charge that the defect held. A relaxation stops, often at its first step in the second functional, once it is predicted to gain under 4 meV more in the first or 8 meV in the second, and that gain is counted. One that runs out of steps may have up to 50 meV left. The size correction (after Kumagai and Oba) uses a static permittivity of 9.6 to 9.7 by axis. Of three sites it is on the one that is lowest at a charge of −4, by 0.18 and 0.97 eV in PBEsol. Its other charges were started only there, and on another site its levels may differ.", "Only the nearest neighbours are listed, so longer bonds may be left out.", "The remaining notes are on the crystal's structure and ground state.", "The gap in r²SCAN+rVV10 is typically 20 to 30% too narrow, by our tests.", "With spin–orbit coupling a gap in r²SCAN+rVV10 is usually too narrow, so it needn't be nearer the real one than the gap without."], "caution": "Some of these results are doubtful; see the notes after them.", "values": {"host_band_gap_eV": 1.86, "stable_charges": [2, 0, -1], "further_charges_may_be_stable": true, "transition_levels": [{"charges": "+2/0", "above_valence_band_eV": 0.94, "below_conduction_band_eV": 0.92}, {"charges": "0/-1", "above_valence_band_eV": 1.64, "below_conduction_band_eV": 0.23}], "formation_energy_with_fermi_level_at_valence_band_top_eV": {"+2": 0.25, "+1": 1.22, "0": 2.14, "-1": 3.77, "-2": 5.83}, "formation_energy_with_fermi_level_in_mid_gap_eV": 2.11, "growth_for_these_energies": {"favours_the_defect": "most", "chemical_potentials_from_elements_at_0_K_eV": {"Cd": 0.0, "Te": -1.03}, "in_equilibrium_with": ["elemental Cd", "solid CdTe from the Materials Project"]}, "opposite_growth": {"chemical_potentials_from_elements_at_0_K_eV": {"Cd": -0.94, "Te": -0.09}, "in_equilibrium_with": ["solid CdTe from the Materials Project", "solid MgTe from the Materials Project", "solid MgTe₂ from the Materials Project"], "adds_to_formation_energy_eV": 1.89}, "unpaired_electrons": {"+2": 0, "0": 0, "-1": 1}, "capture_of_a_carrier": {"charge_before": 1, "captures": "electron", "zero_phonon_line_eV": 0.94, "relaxation_energy_eV": 0.75, "mean_phonon_energy_meV": 7, "huang_rhys_factor": 102.1, "classical_barrier_to_nonradiative_capture_eV": 0.01, "emission_peak_if_radiative_eV": null, "emission_width_at_300_K_eV": null}}, "structure": {"cell": {"a": 4.602, "c": 32.477}, "sites": [["Mg", "2a", 0, 0, 0], ["Cd", "4e", 0, 0, 0.1997], ["Cd", "4e", 0, 0, 0.4009], ["Te", "2c", 0, 0.5, 0.25], ["Te", "4f", 0, 0.5, 0.0484], ["Te", "4f", 0, 0.5, 0.6494]], "relaxed_in": "r²SCAN+rVV10", "starting_structure": "a calculated one, made by putting other elements into a structure from the Materials Project or the Crystallography Open Database and relaxing it with the learned potential PET-OMat"}, "ground_state": {"method": "r²SCAN+rVV10", "program": "our DFT code", "energy_above_hull_meV_per_atom": 1, "magnetic_order": "none"}, "notes_on_the_results": {"notes": ["Aligned by the mean electrostatic potential, HSE06's valence-band top lies 0.23 eV below r²SCAN+rVV10's, and its conduction-band bottom 0.16 eV above r²SCAN+rVV10's, whose gap is 1.47 eV with the supercell's settings. These values leave out spin–orbit coupling, which narrows the ground state's gap by 0.25 eV. Unless it is said below, a deep level stays put while those edges move, so its depth changes by that edge's shift.", "The level (+2/0) takes more than one electron at once, but there the charge +1 lies 0.02 eV higher, so near that a negative U isn't shown.", "At a charge of −1, with one unpaired electron and 55% of the atoms' spin on three Cd, it has 4 Cd at 2.72 to 2.92 Å, where Te had 4 Cd at 2.82 Å, and lies 0.5 Å off the site, and one Cd atom has moved 1.3 Å off its site. At a charge of 0, it has 4 Cd at 2.83 to 2.93 Å, where Te had 4 Cd at 2.82 Å, and lies 0.5 Å off the site, and 2 Cd atoms have moved 0.9 to 1.0 Å off their sites. At a charge of +2, it has 3 Cd at 3.01 to 3.10 Å, where Te had 4 Cd at 2.82 Å (of which 1 Cd is now 4.70 Å away), and lies 1.2 Å off the site.", "At a charge of −2 it or the atoms near it can rearrange, but the best such structure that was found misses being stable by 0.20 eV where it comes nearest: it has 4 Cd at 2.64 to 2.80 Å, where Te had 4 Cd at 2.82 Å, and lies 0.8 Å off the site, and one Cd atom has moved 1.2 Å towards the defect's site.", "These energies put the crystal 1 meV per atom above its competing phases of other formulas, which is within the functional's error, so it is taken as level with them, which narrows the chemical potentials' range or fixes them.", "At a charge of +1 the defect can capture an electron from the conduction-band bottom, which frees 0.94 eV. The atoms then move, by 20.9 amu^½ Å in mass-weighted distance, and give 0.75 eV to phonons, so the emission peaks at 0.18 eV. Of that relaxation, 0.06 eV is the correction for the cell's size, mostly for the ions' polarisation beyond it. The motion and its forces are only those within the cell. By the forces that set off that motion, the phonons' mean energy is 7 meV, and so the Huang–Rhys factor is 102. That makes the band 0.18 eV wide at half its height in the cold, and 0.47 eV at 300 K. The two states' parabolas cross 0.01 eV up, which is the classical barrier to capture without light. Any error in HSE06's gap passes into these energies. This capture is at the level (+1/0), 0.92 eV above the valence-band top and 0.94 eV below the conduction-band bottom. That isn't among the levels above, since the state at a charge of +1 misses being stable by 0.02 eV where it comes nearest. In that state, with one unpaired electron and 68% of the atoms' spin on three Cd and two Te, it has 3 Cd at 2.80 to 3.20 Å, where Te had 4 Cd at 2.82 Å (of which 1 Cd is now 3.45 Å away). Stiff modes rule the phonons' mean energy, so the Huang–Rhys factor is a lower bound. By these energies so much of what the capture frees goes to phonons that it would hardly give light, so its peak and width are only for information. In our tests in GaN, this method's emission peaks were 0.15 to 0.9 eV too low.", "Not every starting structure settled in the search for a distortion that traps a hole at a charge of −2, so a lower state at a charge of −1 may have been missed.", "With the Fermi level at the valence-band top, the formation energy is 8.58 eV at a charge of −3 and 11.20 eV at −4. By these runs those charges are never stable, and in a larger cell the defect may not keep them."]}, "run_times": {"this_property": ["Our DFT code, r²SCAN single point, 2 runs (10 atoms): 7 s (25 k-points) and 15 s (128 k-points) on 4 vCPUs (Intel Xeon Platinum 8488C).", "Our DFT code, r²SCAN single point with band energies, 3 runs (10 atoms): from 10 s (25 k-points, bands at 3 k-points) to 24 s (25 k-points, bands at 49 k-points) on 4 vCPUs, summing to 45 s.", "Our DFT code, HSE06 single point (10 atoms, 25 k-points): 37 s on 16 vCPUs (AMD EPYC).", "Our DFT code, r²SCAN DFPT Γ-point phonons, permittivity and Born charges with their ground state (10 atoms, 49 k-points, 200-point k-mesh for the density and further k-points of its own for the field's response): 3.2 min on 4 vCPUs (AMD EPYC 9R45).", "pydefect, finite-size charge corrections, 27 runs: 2 to 4 s each on 4 vCPUs, summing to 68 s.", "Its runs, timed or not, include those on the perfect crystal, and any on an element, but not those behind its hull of competing phases."]}}